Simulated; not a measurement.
{"formula": "GaRuO4", "space_group": "P2_1/c", "property": "a calculation that gave no result", "of": {"calculation": "a core-hole calculation", "settings": {"element": "Ga", "functional": "hse06"}}, "method": {"name": "a core-hole calculation in HSE06, for the crystal as relaxed in r²SCAN", "program": "dft"}, "notes": ["The remaining notes are on the crystal's structure and ground state.", "r²SCAN can choose the wrong magnetic order, or give one to a crystal that really has none."], "caution": "The crystal's structure or ground state is in some doubt; see the notes after the results.", "structure": {"cell": {"a": 5.458, "b": 4.537, "c": 5.451, "beta": 113.34}, "sites": [["Ga", "2a", 0, 0, 0], ["Ru", "2d", 0.5, 0, 0.5], ["O", "4e", 0.1587, 0.1931, 0.3536], ["O", "4e", 0.3501, 0.7016, 0.6594]], "relaxed_in": "r²SCAN", "starting_structure": "a calculated one from the Alexandria database"}, "ground_state": {"method": "r²SCAN", "program": "dft", "energy_above_hull_meV_per_atom": 5, "magnetic_order": "antiferromagnetic"}, "notes_on_the_results": {"notes": ["The DFT code gave no binding energy, since with the hole the supercell's moments or occupations changed by more than it allows for a hole.", "The remaining notes are on the crystal's structure and ground state.", "Without a U, the gap in r²SCAN of a compound with moments on an open d shell can be several times too narrow.", "The ground state leaves out spin–orbit coupling, which is strong on Ru, and can change or remove the moments, and with them the order and any gap."]}, "run_times": {"this_calculation": ["HSE06 single point (24 atoms, 32 k-points, spin-polarised): 50 s on 16 vCPUs (AMD EPYC).", "PBEsol+U DFPT permittivity and Born charges with their ground state (24 atoms, 144 k-points, further k-points of its own for the field's response, spin-polarised): 3.0 min on 16 vCPUs (AMD EPYC).", "pydefect, image-charge correction: 1 s on 4 vCPUs (AMD EPYC).", "HSE06 ΔSCF core-level binding energy from a ground state and a core-hole run, with its final state rejected (96 atoms, 8 k-points, spin-polarised): 3.9 h on 32 vCPUs (AMD EPYC).", "Together these used 127 vCPU-hours."]}}